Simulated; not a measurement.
{"material": "amorphous Y₃₉Si₃₃Al₂₈ oxide", "nominal_atomic_percent": {"Al": 10.51, "O": 62.48, "Si": 12.38, "Y": 14.63}, "how_its_cells_were_made": "The learned potential PET-MAD-S 1.6 cooled 6 melts of about 98 atoms (starting temperature 3800 to 4300 K) at 84 to 94 K/ps, with its pressure corrected to DFT's, to 45% of their starting temperature, and then to 300 K in a few ps. VASP, in r²SCAN+rVV10 without spin, then relaxed each glass's atoms and volume at 0 K. Springs kept the hot anions from pairing. So fast a quench leaves more disorder than a real glass has, and the composition may really crystallise or unmix.", "cell": "Number 1 of 6. One cell's values scatter about the glass's.", "atoms_in_the_cell": {"Al": 11, "O": 63, "Si": 12, "Y": 15}, "structure": {"method": "A learned potential's quench, last relaxed in r²SCAN+rVV10 by our DFT code.", "cubic_cell_side_angstrom": 10.888, "positions_angstrom": {"Al": [[10.42, 9.74, 7.55], [6.65, 7.24, 4.65], [7.39, 0.16, 0.49], [1.7, 8.81, 5.49], [6.05, 2.54, 0.25], [0.54, 7.14, 3.45], [2.05, 6.29, 7.65], [9.45, 8.54, 5.41], [3.03, 3.19, 10.02], [3.91, 7.31, 3.29], [1.39, 0.92, 5.82]], "O": [[5.5, 7.97, 3.55], [9.18, 8.65, 10.79], [10.8, 3.1, 9.17], [4.08, 3.64, 5.84], [6.67, 1.44, 9.88], [6.14, 7.18, 6.32], [2.14, 6.97, 9.3], [1.73, 8.84, 0.07], [4.35, 2.43, 10.81], [2.31, 7.99, 3.79], [9.33, 10.28, 6.02], [3.43, 9.49, 5.52], [3.62, 5.92, 6.88], [8.59, 0.94, 3.97], [3.58, 7.33, 1.54], [7.22, 5.56, 4.05], [3.63, 3.89, 8.54], [0.13, 8.43, 4.63], [1.83, 4.2, 10.77], [4.62, 1.67, 7.52], [6.21, 2.57, 4.17], [2.08, 7.81, 6.85], [7.18, 1.33, 7.01], [2.2, 1.69, 9.43], [6.06, 3.91, 7.43], [9.01, 0.75, 0.07], [9.88, 8.03, 7.01], [0.12, 0.97, 4.61], [6.38, 4.15, 1.01], [8.85, 10.06, 8.62], [10.79, 0.62, 8.6], [4.23, 10.08, 0.48], [3.26, 3.75, 2.77], [3.14, 9.51, 8.81], [8.64, 5.35, 1.85], [8.15, 8.17, 4.32], [0.44, 9.0, 8.9], [1.2, 2.27, 6.96], [6.92, 6.84, 0.87], [5.44, 0.19, 5.42], [1.41, 5.69, 2.63], [1.03, 10.22, 6.48], [9.44, 2.09, 6.32], [10.65, 5.56, 10.34], [6.83, 9.63, 10.28], [4.29, 5.79, 4.25], [0.81, 0.22, 1.61], [0.7, 3.27, 3.6], [0.66, 5.33, 7.38], [2.9, 1.11, 5.07], [5.06, 7.24, 9.11], [1.98, 4.89, 4.95], [4.23, 10.68, 3.21], [7.9, 7.54, 8.8], [7.59, 9.96, 1.92], [7.85, 5.04, 9.95], [10.84, 7.77, 1.91], [10.02, 6.03, 4.05], [10.42, 3.23, 0.89], [9.01, 3.68, 4.07], [8.8, 4.85, 6.89], [5.51, 10.21, 7.88], [6.52, 1.42, 1.49]], "Si": [[8.13, 8.93, 9.55], [1.93, 8.61, 9.33], [4.57, 3.31, 7.38], [9.52, 0.82, 5.27], [0.19, 4.01, 10.57], [5.77, 0.6, 6.97], [1.88, 4.3, 3.33], [0.87, 1.92, 8.51], [3.92, 10.83, 4.78], [8.76, 5.16, 3.49], [7.5, 5.33, 0.6], [3.5, 5.11, 5.51]], "Y": [[8.59, 8.05, 1.96], [10.73, 4.06, 5.77], [10.7, 10.27, 10.72], [8.61, 1.42, 8.78], [5.2, 8.1, 0.18], [2.6, 9.84, 1.88], [6.53, 0.4, 3.36], [6.5, 5.98, 8.18], [1.44, 6.61, 0.62], [4.36, 0.35, 9.62], [9.74, 6.21, 8.33], [7.53, 3.26, 5.78], [4.39, 8.32, 7.25], [10.38, 1.8, 2.49], [5.35, 4.07, 3.09]]}}, "density": {"method": "The volume that VASP's r²SCAN+rVV10 gave after the learned potential's quench.", "known_error": "It was 4% from the measured density (root mean square) in 45 oxide glasses and dense films.", "g_per_cm3": 3.83}, "thermal_conductivity": {"method": "Calculated by the harmonic theory of Allen and Feldman, in r²SCAN+rVV10 without spin, by our plane-wave PAW DFT code. That relaxed the cell's atoms again at its volume, to 0.003 eV/Å, and found its force constants by perturbation theory, at 500 eV and Γ. They were interpolated to 4×4×4 wavevectors, with the long-ranged forces of the Born charges. A mode's diffusivity sums its couplings to the others by the heat flux, and we gave that sum's delta function a Gaussian's standard deviation of 1.3 meV, which is four spacings of the lower half of the modes. The modes have Bose–Einstein statistics, and the structure is frozen at every temperature. Anharmonicity, the long free paths of sound waves, any electrons' heat and a film's interfaces are left out.", "known_error": "It usually reads low, and it failed its check on films. For about 55 bulk oxide glasses at room temperature, it gave a median 0.8 of the measured value, and 0.65 to 1.1 for eight in ten. About a quarter of those were measured as diffusivities, which we multiplied by our own heat capacities. For 19 oxide and nitride films the median was 0.8 too, but that range was 0.5 to 1.6, and it predicted the changes between one laboratory's films no better than assuming none. In–Zn and In–Ga–Zn oxides read 0.45 to 0.75, and no oxide of Hf or Zr could be checked. Other temperatures are nearly unchecked, and the cold values can be much lower still, as Si₃N₄'s was at 100 K.", "at_300_k_w_per_m_k": 0.876, "along_x_y_and_z_at_300_k_w_per_m_k": [0.938, 0.845, 0.847], "by_temperature_w_per_m_k": {"100 K": 0.435, "150 K": 0.61, "200 K": 0.731, "250 K": 0.816, "300 K": 0.876, "400 K": 0.954, "500 K": 1.0, "600 K": 1.03}}, "dielectric_response": {"method": "Perturbation theory in r²SCAN+rVV10 by our DFT code, on a shifted 2×2×2 mesh, with the ions' part from the harmonic modes at Γ. One soft mode can dominate that part in a cell.", "known_error": "These weren't themselves checked against measurements. In 356 oxide cells both constants were a median 2% above those of a method in VASP, whose static constant erred by about 25% against measured oxides. That one was 1.6 to 1.8 times too high for five of nine films with much La or Zr, and only 0.4 to 0.6 of the four highest measured constants, those of Nb₂O₅, SrTa₂O₆, LaLuO₃ and a bismuth borate.", "electronic_dielectric_constant": 3.08, "static_dielectric_constant": 11.2, "mean_born_charges_e": {"Al": 2.74, "O": -1.96, "Si": 3.18, "Y": 3.67}}, "run_times": ["r²SCAN+rVV10 relaxation, perturbation theory with a field and Allen–Feldman sums in our DFT code (101 atoms): 537 s on 16 vCPUs (AMD EPYC)."]}